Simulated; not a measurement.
{"property": "hyperfine couplings of a paramagnetic defect, as ESR and ENDOR would see them", "host": "Hf₀.₅Zr₀.₅O₂ in hafnia's polar orthorhombic form, with Hf and Zr in alternate (001) planes", "formula": "HfZrO4", "defect": "La on a site of Hf next to a vacancy of O", "symbol": "La_Hf–v_O", "charge": 2, "spin_S": "1/2", "lies_on": "site 2 of O's 4 kinds (2 Hf and 1 Zr at a mean 2.11 Å in the crystal)", "method": "Every coupling is calculated by DFT, and not measured, in the plane-wave PAW program VASP 6.6.1 (a patched build), with the tensors as in Szász, Hornos, Marsman and Gali (Phys. Rev. B 88, 075202). Each is under its method's name: the screened hybrid HSE06; DD-PBE0, an unscreened hybrid with a share of 1/ε∞ = 0.205 of exact exchange (with ε∞ from r²SCAN in our DFT code); the meta-GGA r²SCAN; or the GGA PBEsol. With less exact exchange a trapped carrier tends to spread further. The cell has 144 sites, on r²SCAN's lattice from our DFT code, with the Γ point alone, a cutoff of 400 eV and the PAW files Hf_sv, La_GW, O and Zr_sv_GW. The starting structure and the spin came from an earlier search over sites, shapes and spins, in r²SCAN and HSE06 in our DFT code. HSE06 relaxed it at that spin, aiming at forces under 0.05 eV/Å. Each method was then made self-consistent at that one structure and spin, from HSE06's orbitals. The contact term includes VASP's perturbative term for the core's polarisation at O, which VASP finds with a GGA's potential in every method. It leaves out the frozen core's polarisation at Hf, La and Zr. No quadrupole coupling is given for La and Hf, as the field gradient there depends too much on the PAW file or on spin–orbit coupling. The calculation is scalar-relativistic, with no spin–orbit coupling, and so has no g shift and no orbital term. It has no vibrations either. Nuclear spins, moments and abundances are from EasySpin's table, after Stone (IAEA INDC(NDS)-0658 and 0650).", "lab_check": "For nuclei other than transition-metal guests' own, the method passed its check against 73 measured couplings of 45 centres: HSE06's median error in a coupling's size was 7%, with 65 within 30%. DD-PBE0's was 7%, r²SCAN's 10% and PBEsol's 19%. HSE06's median error in 16 measured quadrupole couplings' sizes was 8%, and 58 of 71 centres had the point group of their source's model. Signs weren't checked, and many of the measured values were read from abstracts or from others' tables. Another 8 measured centres have no finished calculation.", "known_error": "In tests in HSE06 on a few centres, the largest coupling of the atom with the most spin changed by up to 7% in a cell twice as large (5 centres, in SiC, AlN, Si₃N₄ and HfO₂), by up to 3% with a higher cutoff and finer grids (9 centres), and by under 1% when relaxed further (10). In the first two of those tests, weaker couplings changed by up to 11% and 6%. All of those were at the Γ point. For five more centres in smaller cells of InGaZnO₄, In₂O₃ and ZnO, three of them at a mean-value point, the higher cutoff and finer grids changed none by over 4%. In narrower gaps the spin reaches further, and the errors are larger: for Se⁺ in Si, in PBEsol, 512 sites on a mesh changed the nearest Si's coupling by about 20%, and a weaker one by over a factor of two. Each PAW file was tested on a few small radicals or free ions, against all-electron X2C in PySCF in the same functional, with the coupling's operator by our own code. Each isotope below has VASP's error in a for the worst test with s-like spin, and for the worst with pure p or d spin, whose a comes from polarisation alone, where there was such a test. Those errors are percentages of the all-electron HSE06 value, and a positive one lies on the side away from zero. With p or d spin, much of r²SCAN's and PBEsol's difference from HSE06 in a is this error in the core's treatment, so b and the atoms' spins compare the functionals more fairly. The field gradients weren't tested in that way. Quadrupole couplings of B, Zn, Ga, Ge and In may be somewhat off. Searching 61 defects again, with three times the random moves, found a lower state at 7 of their 183 stable charges (4%).", "definitions": "Couplings are for H = S·A·I, with the state's whole spin S, and include the sign of the isotope's magnetic moment. The isotropic part a is the contact term. The axial part b is half of the dipolar principal value of largest size, so an axial tensor has a + 2b along its axis and a − b across it. At g = 2, 28.0 MHz splits a line by 1 mT. Vzz is the electric field gradient's principal value of largest size, and η is |Vxx − Vyy|/|Vzz|. In the methods other than HSE06, b and Vzz are from the principal values whose axes lie nearest to HSE06's. An atom's spin is the net spin, in electrons, of all the space that is nearer to it than to any other atom, so a vacancy's is shared among its neighbours. The parts by angular momentum are those within its PAW sphere, which misses much of a diffuse orbital and can take in some of a neighbour's. Places are in Å from the defect's middle. They and the axes are in the Cartesian frame of the primitive cell below. A small v is a vacancy.", "notes": ["The atom with the most spin lies 4.7 Å from the defect, so the defect's images in the next cells may have helped to set its place.", "A small a of Zr is rough, and wasn't used in finding the point group. The couplings were calculated with VASP's fine grid doubled. "], "structure_in_HSE06": {"in_words": "One La lies on a 7-fold site of Hf, with 8 O at 2.28 to 3.24 Å. A 3-fold site of O is empty, 1.88 Å from the La.", "atoms_as_element_x_y_z_spin": ["La 0.41 -0.77 0.36 0.01", "O -1.09 2.78 -0.89 0.00", "O -0.98 -2.02 1.68 0.01", "O 1.11 0.19 2.36 0.00", "Hf -2.36 1.86 0.46 0.00", "Zr 0.20 1.89 -2.38 0.00", "O 1.65 -2.33 -0.96 0.00", "O 1.76 -2.27 1.67 0.00", "O -1.18 -1.99 -0.98 0.00", "O 2.55 0.16 -0.39 0.30", "O -1.45 0.67 1.92 0.00", "O -2.88 0.12 -0.41 0.00", "O 1.47 2.68 -0.88 0.00", "O -1.56 0.78 -2.91 0.00", "O 0.98 0.06 -2.72 0.00", "O 4.81 0.71 -0.37 0.64"]}, "spin_on_all_atoms_by_element": {"HSE06": {"Hf": -0.03, "La": 0.01, "O": 1.03, "Zr": -0.01}, "DD-PBE0": {"Hf": -0.03, "La": 0.01, "O": 1.03, "Zr": -0.01}, "r²SCAN": {"Hf": -0.03, "La": 0.01, "O": 1.03, "Zr": -0.01}, "PBEsol": {"Hf": -0.02, "La": 0.01, "O": 1.02, "Zr": -0.01}}, "isotopes": {"¹³⁹La": {"I": "7/2", "γ/2π_MHz/T": 6.061, "Q_barn": 0.2, "natural_abundance_percent": 99.91, "tests_on_radicals": {"with pure d spin": "none", "with s-like spin": {"all_electron_a_in_HSE06_MHz": 2920, "VASP's_error_percent": {"HSE06": -8, "r²SCAN": -11, "PBEsol": -17}}, "VASP's_error_in_b_in_HSE06_percent": -2}}, "¹⁷O": {"I": "5/2", "γ/2π_MHz/T": -5.774, "Q_barn": -0.0256, "natural_abundance_percent": 0.038, "tests_on_radicals": {"with s-like spin": {"all_electron_a_in_HSE06_MHz": -275, "VASP's_error_percent": {"HSE06": 3, "r²SCAN": 15, "PBEsol": 6}}, "with pure p spin": {"all_electron_a_in_HSE06_MHz": -58.8, "VASP's_error_percent": {"HSE06": 5, "r²SCAN": 69, "PBEsol": 19}}, "VASP's_error_in_b_in_HSE06_percent": 2}}, "¹⁷⁷Hf": {"I": "7/2", "γ/2π_MHz/T": 1.728, "Q_barn": 3.37, "natural_abundance_percent": 18.6, "tests_on_radicals": {"with pure d spin": "none", "with s-like spin": {"all_electron_a_in_HSE06_MHz": 511, "VASP's_error_percent": {"HSE06": 10, "r²SCAN": 10, "PBEsol": 12}}, "VASP's_error_in_b_in_HSE06_percent": -7}}, "⁹¹Zr": {"I": "5/2", "γ/2π_MHz/T": -3.975, "Q_barn": -0.176, "natural_abundance_percent": 11.22, "tests_on_radicals": {"with pure d spin": {"all_electron_a_in_HSE06_MHz": 241, "VASP's_error_percent": {"HSE06": 16, "r²SCAN": 58}}, "with s-like spin": {"all_electron_a_in_HSE06_MHz": -255, "VASP's_error_percent": {"HSE06": -12, "r²SCAN": -9, "PBEsol": -10}}, "VASP's_error_in_b_in_HSE06_percent": 0}}}, "about_the_shells": "No symmetry was imposed on the runs. The approximate point group has those of the crystal's operations that keep the nearby atoms within 0.07 Å (0.2 Å in a flexible network, if its bonds match), and the main spins and their couplings within 15%, in HSE06 or on a mesh if one was run. Spins and tensors are averaged over it, since the supercell and its k-point often have less symmetry than the defect. Where they split like nuclei by more than that, the group found is too low. A shell is the nuclei of one element that lie about as far from the defect's middle and whose principal values match within about 5% of the largest, by symmetry or by chance. Its values are their mean, and its place, neighbours and axis are those of one of them. Only the defect's own atoms, those with the most spin and the most strongly coupled are given, and none that lies nearly as close to the defect's image in the next cell. The values are for one frozen structure, whose spin can be gathered on fewer atoms than ESR finds. A real centre that hops or tunnels between like distortions shows their average, and one on another of the host's sites may differ.", "approximate_point_group": "C1", "shells": [{"nucleus": "¹³⁹La", "count": 1, "role": "the defect's own", "place_Å": "0.41 -0.77 0.36", "from_the_nearest_atom_with_the_most_spin_Å": 4.7, "neighbours": "8 O at 2.28 to 3.24 Å", "spin_on_each_atom": {"HSE06": 0.01, "DD-PBE0": 0.011, "r²SCAN": 0.012, "PBEsol": 0.014}, "spin_in_its_sphere_in_HSE06": {"s": 0.001, "p": 0.007, "f": 0.002}, "isotropic_a_MHz": {"HSE06": 32.4, "DD-PBE0": 32.3, "r²SCAN": 42.7, "PBEsol": 25.4}, "axial_b_MHz": {"HSE06": 17.5, "DD-PBE0": 18.4, "r²SCAN": 20.6, "PBEsol": 22.7}, "principal_values_in_HSE06_MHz": [67.3, 14.9, 14.9], "axis_of_b_in_HSE06": "0.83 0.45 -0.32"}, {"nucleus": "¹⁷O", "count": 1, "role": "the one with the most spin in HSE06", "place_Å": "4.81 0.71 -0.37", "neighbours": "2 Hf at 2.14 to 2.20 Å, 1 Zr at 2.28 Å and 1 O at 2.33 Å", "spin_on_each_atom": {"HSE06": 0.637, "DD-PBE0": 0.615, "r²SCAN": 0.567, "PBEsol": 0.484}, "spin_in_its_sphere_in_HSE06": {"s": 0.011, "p": 0.535}, "isotropic_a_MHz": {"HSE06": -54.4, "DD-PBE0": -48.9, "r²SCAN": -82.0, "PBEsol": -28.9}, "core's_part_of_a_in_HSE06_MHz": 86.0, "axial_b_MHz": {"HSE06": -100, "DD-PBE0": -96.8, "r²SCAN": -89.7, "PBEsol": -74.4}, "principal_values_in_HSE06_MHz": [-254, 46.4, 44.9], "axis_of_b_in_HSE06": "0.86 0.45 0.22", "quadrupole_coupling_eQVzz/h_MHz": {"HSE06": -10.2, "DD-PBE0": -9.73, "r²SCAN": -8.67, "PBEsol": -6.81}, "η_in_HSE06": 0.05}, {"nucleus": "¹⁷O", "count": 1, "place_Å": "2.55 0.16 -0.39", "from_the_nearest_atom_with_the_most_spin_Å": 2.33, "neighbours": "1 Hf at 2.01 Å, 1 Zr at 2.15 Å and 1 La at 2.46 Å", "spin_on_each_atom": {"HSE06": 0.304, "DD-PBE0": 0.312, "r²SCAN": 0.312, "PBEsol": 0.302}, "spin_in_its_sphere_in_HSE06": {"s": 0.007, "p": 0.265}, "isotropic_a_MHz": {"HSE06": -40.8, "DD-PBE0": -37.4, "r²SCAN": -52.6, "PBEsol": -24.9}, "core's_part_of_a_in_HSE06_MHz": 43.0, "axial_b_MHz": {"HSE06": -49.9, "DD-PBE0": -50.8, "r²SCAN": -50.5, "PBEsol": -46.6}, "principal_values_in_HSE06_MHz": [-141, 9.62, 8.65], "axis_of_b_in_HSE06": "1.00 0.04 0.01", "quadrupole_coupling_eQVzz/h_MHz": {"HSE06": -4.93, "DD-PBE0": -5.04, "r²SCAN": -4.85, "PBEsol": -4.53}, "η_in_HSE06": 0.6}, {"nucleus": "¹⁷⁷Hf", "count": 1, "place_Å": "3.13 1.90 0.42", "from_the_nearest_atom_with_the_most_spin_Å": 2.2, "neighbours": "7 O at 2.01 to 2.24 Å", "spin_on_each_atom": {"HSE06": -0.018, "DD-PBE0": -0.016, "r²SCAN": -0.015, "PBEsol": -0.01}, "spin_in_its_sphere_in_HSE06": {"s": -0.001, "p": -0.001, "d": -0.017}, "isotropic_a_MHz": {"HSE06": -22.2, "DD-PBE0": -21.3, "r²SCAN": -20.9, "PBEsol": -16.9}, "axial_b_MHz": {"HSE06": -0.81, "DD-PBE0": -0.76, "r²SCAN": -0.7, "PBEsol": -0.47}, "principal_values_in_HSE06_MHz": [-23.9, -22.0, -20.9], "axis_of_b_in_HSE06": "0.66 -0.55 -0.51"}, {"nucleus": "¹⁷O", "count": 1, "place_Å": "7.42 0.10 -0.39", "from_the_nearest_atom_with_the_most_spin_Å": 2.68, "neighbours": "2 Hf at 2.05 to 2.12 Å and 1 Zr at 2.16 Å", "spin_on_each_atom": {"HSE06": 0.04, "DD-PBE0": 0.044, "r²SCAN": 0.058, "PBEsol": 0.073}, "spin_in_its_sphere_in_HSE06": {"s": 0.001, "p": 0.037}, "isotropic_a_MHz": {"HSE06": -6.67, "DD-PBE0": -6.32, "r²SCAN": -9.68, "PBEsol": -4.97}, "core's_part_of_a_in_HSE06_MHz": 6.01, "axial_b_MHz": {"HSE06": -7.24, "DD-PBE0": -7.71, "r²SCAN": -9.8, "PBEsol": -11.5}, "principal_values_in_HSE06_MHz": [-21.1, 0.67, 0.47], "axis_of_b_in_HSE06": "0.89 -0.44 0.11", "quadrupole_coupling_eQVzz/h_MHz": {"HSE06": 0.96, "DD-PBE0": 0.88, "r²SCAN": 0.72, "PBEsol": 0.71}, "η_in_HSE06": 0.67}, {"nucleus": "¹⁷⁷Hf", "count": 1, "place_Å": "5.79 -1.03 0.37", "from_the_nearest_atom_with_the_most_spin_Å": 2.14, "neighbours": "7 O at 2.09 to 2.20 Å", "spin_on_each_atom": {"HSE06": -0.009, "DD-PBE0": -0.009, "r²SCAN": -0.009, "PBEsol": -0.007}, "spin_in_its_sphere_in_HSE06": {"p": -0.001, "d": -0.009}, "isotropic_a_MHz": {"HSE06": -17.4, "DD-PBE0": -16.6, "r²SCAN": -17.3, "PBEsol": -14.0}, "axial_b_MHz": {"HSE06": -0.61, "DD-PBE0": -0.56, "r²SCAN": -0.56, "PBEsol": -0.43}, "principal_values_in_HSE06_MHz": [-18.7, -17.0, -16.7], "axis_of_b_in_HSE06": "-0.57 0.73 -0.37"}, {"nucleus": "⁹¹Zr", "count": 1, "place_Å": "5.43 1.81 -2.27", "from_the_nearest_atom_with_the_most_spin_Å": 2.28, "neighbours": "7 O at 2.03 to 2.28 Å", "spin_on_each_atom": {"HSE06": -0.005, "DD-PBE0": -0.005, "r²SCAN": -0.006, "PBEsol": -0.005}, "spin_in_its_sphere_in_HSE06": {"s": -0.001, "d": -0.005}, "isotropic_a_MHz": {"HSE06": 5.14, "DD-PBE0": 4.74, "r²SCAN": 4.62, "PBEsol": 3.97}, "axial_b_MHz": {"HSE06": -0.52, "DD-PBE0": -0.55, "r²SCAN": -0.56, "PBEsol": -0.64}, "principal_values_in_HSE06_MHz": [5.89, 5.43, 4.11], "axis_of_b_in_HSE06": "-0.04 -0.59 0.81", "quadrupole_coupling_eQVzz/h_MHz": {"HSE06": -35.4, "DD-PBE0": -34.9, "r²SCAN": -33.1, "PBEsol": -31.8}, "η_in_HSE06": 0.25}, {"nucleus": "⁹¹Zr", "count": 1, "place_Å": "2.86 -0.94 -2.22", "from_the_nearest_atom_with_the_most_spin_Å": 3.16, "neighbours": "7 O at 2.05 to 2.23 Å", "spin_on_each_atom": {"HSE06": -0.006, "DD-PBE0": -0.005, "r²SCAN": -0.005, "PBEsol": -0.005}, "spin_in_its_sphere_in_HSE06": {"s": -0.001, "d": -0.004}, "isotropic_a_MHz": {"HSE06": 3.58, "DD-PBE0": 3.37, "r²SCAN": 3.44, "PBEsol": 3.32}, "axial_b_MHz": {"HSE06": -0.31, "DD-PBE0": -0.33, "r²SCAN": -0.35, "PBEsol": -0.35}, "principal_values_in_HSE06_MHz": [4.06, 3.71, 2.97], "axis_of_b_in_HSE06": "0.52 0.26 0.81", "quadrupole_coupling_eQVzz/h_MHz": {"HSE06": 16.3, "DD-PBE0": 16.3, "r²SCAN": 16.0, "PBEsol": 16.1}, "η_in_HSE06": 0.63}], "agreement_between_methods": {"about": "Each is against HSE06. The overlap is 1 − Σ|s − s′|/Σ(|s| + |s′|) over all atoms, and is 1 where their spins are the same. The counts and the mean are over the shells above that have a principal value of 5 MHz or more in HSE06, and the mean is of the changes' sizes, in the principal value whose axis lies nearest to that of HSE06's largest. DD-PBE0 has nearly HSE06's share of exact exchange in this host, so their agreement is little test.", "DD-PBE0": {"overlap_of_the_atoms'_spins": 0.98, "shells_with_the_same_sign_of_a": "7 of 7", "same_strongest_shell": true, "mean_change_in_the_largest_principal_value_percent": 4}, "r²SCAN": {"overlap_of_the_atoms'_spins": 0.93, "shells_with_the_same_sign_of_a": "7 of 7", "same_strongest_shell": true, "mean_change_in_the_largest_principal_value_percent": 13}, "PBEsol": {"overlap_of_the_atoms'_spins": 0.86, "shells_with_the_same_sign_of_a": "7 of 7", "same_strongest_shell": true, "mean_change_in_the_largest_principal_value_percent": 21}}, "host_crystal": {"space_group": "Pc", "primitive_cell_Å": ["0.0000 5.0511 0.0000", "-0.0077 0.0000 5.0781", "5.2654 0.0000 -0.0080"], "supercell_matrix": [[-2, 1, -1], [1, -2, -1], [-1, -2, 1]], "nearest_image_Å": 12.5}, "run_times": ["a rough start in PBEsol or PBEsol+U, an HSE06 relaxation, and the couplings in HSE06 and then in the three other methods, in VASP (143 atoms): 10,021 s on 16 vCPUs (AMD EPYC)."]}